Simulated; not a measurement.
{"formula": "SrHfO3", "space_group": "P4/mbm", "property": "Seebeck coefficient against doping and temperature", "of": {"carriers": "electrons"}, "method": {"name": "Boltzmann equation at a constant relaxation time, on r²SCAN's bands with spin–orbit coupling", "program": "The DFT code and BoltzTraP2 26.3.1", "known_error": "In our only tests with gaps over 1 eV in r²SCAN, on three oxides and TiCoSb, whose gaps reach 2.2 eV, it fell short of all 14 measured coefficients, typically by a third."}, "notes": ["BoltzTraP2 interpolated the bands from 125 k-points that symmetry leaves distinct, and misses further points near the edges by about 2 meV.", "Each mass is that of one parabolic band with as many electrons and the same conductivity or Seebeck coefficient.", "The values without an axis are for grains of all orientations side by side.", "While one sign of carrier conducts, the coefficient depends on how the relaxation time changes with energy, and not on its length. The second set of values has scattering in proportion to the density of states, which in doped crystals missed measurements by more, nearly always falling short, and sometimes had the wrong sign.", "Doping only moves the Fermi level in the static crystal's bands, which is crude at 10²¹ per cm³. Phonon drag and polarons are left out, and whether the crystal can be so doped or so heated isn't calculated.", "The remaining notes are on the crystal's structure and ground state.", "The gap in r²SCAN is typically 20 to 30% too narrow, by our tests."], "caution": "The crystal's structure or ground state is in some doubt; see the notes after the results.", "structure": {"cell": {"a": 5.748, "c": 4.152}, "sites": [["Sr", "2c", 0, 0.5, 0.5], ["Hf", "2a", 0, 0, 0], ["O", "2b", 0, 0, 0.5], ["O", "4g", 0.1983, 0.6983, 0]], "relaxed_in": "r²SCAN", "starting_structure": "a calculated one from the Materials Project"}, "values": {"net_doping_per_cm3": [1e+18, 1e+19, 1e+20, 1e+21], "seebeck_coefficient_microvolt_per_K": {"300 K": [-428, -238, -100, -33], "600 K": [-547, -352, -181, -66], "900 K": [-620, -423, -238, -95]}, "seebeck_coefficient_with_scattering_by_density_of_states_microvolt_per_K": {"300 K": [-363, -177, -45, -17], "600 K": [-464, -270, -106, -34], "900 K": [-530, -334, -158, -51]}, "seebeck_coefficient_by_axis_microvolt_per_K": {"a": {"300 K": [-423, -233, -100, -35], "600 K": [-546, -351, -183, -68], "900 K": [-622, -426, -242, -99]}, "c": {"300 K": [-432, -242, -100, -32], "600 K": [-547, -352, -179, -63], "900 K": [-617, -420, -234, -91]}}, "conductivity_over_relaxation_time_1e18_per_ohm_m_s": {"300 K": [0.05, 0.49, 4.6, 44], "600 K": [0.047, 0.47, 4.6, 43], "900 K": [0.046, 0.46, 4.5, 43]}, "conductivity_over_relaxation_time_by_axis_1e18_per_ohm_m_s": {"a": {"300 K": [0.037, 0.36, 3.3, 33], "600 K": [0.034, 0.34, 3.3, 33], "900 K": [0.033, 0.33, 3.3, 33]}, "c": {"300 K": [0.076, 0.76, 7.3, 66], "600 K": [0.073, 0.73, 7.2, 65], "900 K": [0.071, 0.71, 7.0, 64]}}, "fermi_level_above_the_conduction_band_bottom_eV": {"300 K": [-0.06, 0.01, 0.12, 0.4], "600 K": [-0.19, -0.06, 0.09, 0.39], "900 K": [-0.34, -0.16, 0.05, 0.38]}, "conductivity_mass_in_electron_masses": {"300 K": [0.57, 0.57, 0.61, 0.64], "600 K": [0.6, 0.6, 0.61, 0.65], "900 K": [0.61, 0.62, 0.62, 0.66]}, "seebeck_mass_in_electron_masses": {"300 K": [0.6, 0.61, 0.78, 1.1], "600 K": [0.76, 0.77, 0.87, 1.1], "900 K": [0.89, 0.89, 0.95, 1.1]}, "highest_power_factor_over_relaxation_time_1e10_W_per_m_K2_s": {"300 K": 5.8, "600 K": 20, "900 K": 39}, "doping_at_that_power_factor_per_cm3": {"300 K": 3e+20, "600 K": 5e+20, "900 K": 8e+20}, "seebeck_coefficient_at_that_power_factor_microvolt_per_K": {"300 K": -65, "600 K": -98, "900 K": -106}, "with_a_coefficient_of_at_least_100_microvolt_per_K": {"highest_power_factor_over_relaxation_time_1e10_W_per_m_K2_s": {"300 K": 4.6, "600 K": 20}, "doping_at_that_power_factor_per_cm3": {"300 K": 1e+20, "600 K": 4e+20}, "seebeck_coefficient_at_that_power_factor_microvolt_per_K": {"300 K": -100, "600 K": -101}}, "gap_of_these_bands_eV": 4.22}, "ground_state": {"method": "r²SCAN", "program": "dft", "energy_above_hull_meV_per_atom": 13, "magnetic_order": "none"}, "notes_on_the_results": {"notes": ["The bands have a gap of 4.22 eV, against a gap of 4.31 eV without spin–orbit coupling.", "Within 0.3 eV of their bottom, the conduction bands have minima at Γ (one valley) and at Γ (one valley, 0.14 eV higher).", "The highest power factor is sought among the dopings of 10¹⁷ to 10²¹ per cm³ that give the coefficient the carriers' own sign, and leave the Fermi level within 0.5 eV of the gap. At 300 and 600 K its coefficient is under 100 μV/K in size, so the carriers' own conduction of heat would leave a poor thermoelectric.", "The remaining notes are on the crystal's structure and ground state.", "The crystal lies 13 meV per atom above another structure of this formula, one from the Materials Project in space group Pnma."]}, "run_times": {"this_property": ["r²SCAN+SOC single point with band energies, 3 runs (10 atoms, 72 k-points): from 12 s (bands at 42 k-points) to 37 s (bands at 96 k-points) on 16 vCPUs, summing to 64 s.", "BoltzTraP2, band interpolation and Boltzmann transport (10 atoms, 12 bands, 125 irreducible k-points): 6 s on 4 vCPUs (AMD EPYC).", "BoltzTraP2, band interpolation and search for valleys (10 atoms, 12 bands, 125 irreducible k-points): 3 s on 4 vCPUs (AMD EPYC).", "Together these used 18 vCPU-minutes."]}}